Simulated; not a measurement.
{"formula": "Nd(HCO2)3", "space_group": "R3m", "property": "large polarons", "method": {"name": "r²SCAN, by Fröhlich's model and Feynman's solution of it, from the band masses, the Born charges and the vibrations at Γ", "program": "our DFT code", "known_error": "In our tests on six simple semiconductors and halides, the electrons' coupling lay within 20% of the value that follows from measurements in five (listed by Devreese, arXiv:cond-mat/0004497) and was half of it in CuCl (whose measured phonon we took from memory), and holes, edges of d or f bands and compounds of Pb, Bi or Po weren't tested; none of those tests used our PAW files with 4f in the core."}, "notes": ["With 4f held in the core, the band edges are those of the other electrons, and the real crystal may have a 4f level between them.", "Masses are in electron masses, at the polar phonons' energy from each band edge, and α is the Fröhlich coupling. The model leaves out short-range forces, which can trap a carrier whatever its α.", "Here k is in the reciprocal vectors of the cell that is given.", "The remaining notes are on the crystal's structure and ground state.", "Nd is calculated as trivalent, with its 4f electrons held in the core, so their moment and levels are left out. Its PAW file is pslibrary's, regenerated with an added f projector that was set by agreement with VASP.", "The gap in r²SCAN is usually too narrow, but the 4f levels that are left out, above all Pr's and Tb's, can really lie inside a wide gap, and make the real one narrower still."], "values": {"electron_frohlich_coupling": 3.8, "electron_polaron_binding_meV": 204, "electron_polaron_mass_m_e": 3.2, "hole_frohlich_coupling": null, "hole_polaron_binding_meV": null, "hole_polaron_mass_m_e": null, "mean_longitudinal_polar_phonon_meV": 51}, "structure": {"cell": {"a": 10.588, "c": 4.082}, "sites": [["Nd", "3a", 0, 0, 0], ["H", "9b", 0.1613, 0.8387, 0.4634], ["C", "9b", 0.1802, 0.8198, 0.2082], ["O", "9b", 0.1339, 0.8661, 0.983], ["O", "9b", 0.2485, 0.7515, 0.1628]], "relaxed_in": "r²SCAN", "starting_structure": "a measured one from the Crystallography Open Database"}, "ground_state": {"method": "r²SCAN", "program": "our DFT code", "energy_above_hull_meV_per_atom": 122, "magnetic_order_without_4f_moments": "none"}, "notes_on_the_results": {"notes": ["ε∞ is 2.93 and ε₀ is 6.77, and 1/ε∞ − 1/ε₀, as a mean over directions, is 0.193. The longitudinal polar modes that screen most lie between 30 and 207 meV. One mean stands for them only roughly.", "Electrons, at the zone-boundary point k = (0, 1, 0.5): the conductivity mass is 1.3, and α uses ⟨√m⟩² = 1.3, over 2 bands. Summed over the polar modes, α is 3.80, and with a mean phonon of 51 meV the length √(ħ/2mω) is 7.6 Å. The polaron is bound by 204 meV, and its mass is 3.2. The bands' mixing, which is left out, would make the polaron heavier.", "Holes, at the zone-boundary point k = (0, 1, 0.5): the conductivity mass is 2.2, and α uses ⟨√m⟩² = 6.8, over 2 bands. Summed over the polar modes, α is 8.75, and with a mean phonon of 53 meV the length √(ħ/2mω) is 3.2 Å. The polaron is bound by 588 meV, and its mass is 4300. With the band's anisotropy, the coupling is taken to add to the polaron's mass as α = 18.45 would in a round band. The bands' mixing, which is left out, would make the polaron heavier. By direction and band, the masses run from about 0.66 to 190 or more, so one mass stands for them only roughly. The polaron's binding and mass are unsure, since so strongly coupled a carrier may well trap itself and hop, which a large polaron's model doesn't describe. None of these numbers for the holes counts as a value, since in some directions their band turns back short of the energy at which its mass is fitted, which can make the conductivity mass several times too light."]}, "run_times": {"this_property": ["Our DFT code, r²SCAN DFPT Γ-point phonons, permittivity and Born charges with their ground state (13 atoms, 112 k-points): 5.6 min on 4 vCPUs (Intel Xeon 6975P-C).", "Our DFT code, r²SCAN single point with band energies (13 atoms, 112 k-points, bands at 56 k-points): 9 s on 4 vCPUs (AMD EPYC).", "Together these used 23 vCPU-minutes."]}}